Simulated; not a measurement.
{"material": "amorphous Zr₀.₈Sc₀.₂O₁.₉ on 4H-SiC", "family": "amorphous insulators on GaN and silicon carbide", "design": {"channel": "4H-SiC", "host": "Zr", "guest": "Sc", "share": 0.2, "nitrogen": 0}, "what": "one periodic stack of amorphous Zr₀.₈Sc₀.₂O₁.₉ and 4H-SiC(0001), with two interfaces", "formula": "Sc6Zr24C120H24O69Si120", "method": "Quenched from the melt with the learned potential PET-MAD, and partly relaxed in r²SCAN with the channel's inner planes held. The barriers use this stack's line-up, HSE06 edges for the channel, and dielectric-dependent PBE0 edges for the vibrating glass. The channel is two mirrored halves, whose backs are capped with hydrogen and face each other across a gap.", "check_against_measurements": {"summary": "Barriers for holes were compared with 18 photoemission values from three groups, mostly of simple oxides on GaN. A change of insulator within one group's values was 0.63 eV off, against 1.03 eV for predicting no change, but among the metal oxides alone it was hardly better than predicting no change. Barriers for electrons failed the same check (1.6 eV off, no better than no change), and oxynitrides, the interface's own dipole and the other properties are unchecked.", "properties": {"barrier for holes": {"bar": "missed, with an error in a change of 0.63 eV, where 0.5 was allowed and predicting no change gives 1.03", "least_change_taken_as_resolved": "0.65 eV"}}, "failed": {"barrier for electrons": "an error in a change of 1.63 eV, against a bar of 0.50 and 1.60 for predicting no change"}}, "known_limit": "Against 12 measured cases on GaN and SiC, ten of this method's conduction edges were within about 0.8 eV, as often high as low. MgO's was about 3 eV too low, and that of an oxide of Al and Ti 1.5 eV too high. So a change in the barrier for electrons between insulators was no better than predicting none.", "caveats": ["By our own rule, a cell is partly crystallised if its cations' strongest Bragg peak is over half a perfect crystal's. Glassy ones have 0.15 to 0.4 of it, and some lie between.", "The hybrid's gaps of these glasses can miss those of real films by about 2 eV either way. Silica's is 9.9 eV against a measured 8.9 (Afanas'ev and Stesmans, 2000), and MgO's barriers on GaN are 2.3 eV for holes and 0.1 for electrons, against a measured 1.2 and 2.8 (Supardan and colleagues, 2019)."], "quench_ps": 13.8, "partly_crystallised": false, "strongest_bragg_peak_of_the_cations": 0.289, "barriers_ev": {"electrons": 0.56, "holes": 2.029}, "r2scan_gap_at_one_k_point_ev": 2.844, "largest_force_left_ev_angstrom": 0.046, "structure_from_learned_potential": {"lattice_angstrom": [[9.228, 5.328, 0.0], [-9.228, 5.328, 0.0], [0.0, 0.0, 43.444]], "sites_fractional": [["Si", 0.0058, 0.5032, 0.6326], ["Si", 0.1689, 0.8365, 0.6314], ["Si", 0.0004, 0.001, 0.6302], ["Si", 0.1679, 0.334, 0.63], ["Si", 0.3358, 0.6696, 0.6319], ["Si", 0.336, 0.1701, 0.6282], ["Si", 0.5022, 0.5004, 0.6313], ["Si", 0.6654, 0.8313, 0.6312], ["Si", 0.5014, 0.0011, 0.63], ["Si", 0.6676, 0.332, 0.6306], ["Si", 0.835, 0.6663, 0.632], ["Si", 0.8347, 0.1683, 0.632], ["C", 0.1695, 0.6695, 0.6174], ["C", 0.3337, 0.0009, 0.6159], ["C", 0.1671, 0.168, 0.6156], ["C", 0.3358, 0.5023, 0.6173], ["C", 0.5001, 0.8333, 0.6164], ["C", 0.5034, 0.3365, 0.6155], ["C", 0.6684, 0.6659, 0.6167], ["C", 0.8325, 0.0002, 0.6172], ["C", 0.6688, 0.1671, 0.6163], ["C", 0.8372, 0.5003, 0.6176], ["C", 0.0009, 0.8332, 0.6169], ["C", 0.0018, 0.3357, 0.6168], ["Si", 0.167, 0.6671, 0.5733], ["Si", 0.333, 0.9997, 0.5726], ["Si", 0.1663, 0.1669, 0.5724], ["Si", 0.334, 0.5008, 0.5731], ["Si", 0.4997, 0.833, 0.573], ["Si", 0.5009, 0.3344, 0.5725], ["Si", 0.6669, 0.6662, 0.5732], ["Si", 0.8328, 1.0, 0.5733], ["Si", 0.6673, 0.1668, 0.573], ["Si", 0.8343, 0.5, 0.5735], ["Si", 0.9999, 0.8329, 0.5732], ["Si", 0.9999, 0.3339, 0.5732], ["C", 0.1667, 0.5, 0.5585], ["C", 0.3333, 0.8333, 0.5585], ["C", 0.1667, 1.0, 0.5585], ["C", 0.3333, 0.3333, 0.5585], ["C", 0.5, 0.6667, 0.5585], ["C", 0.5, 0.1667, 0.5585], ["C", 0.6667, 0.5, 0.5585], ["C", 0.8333, 0.8333, 0.5585], ["C", 0.6667, 1.0, 0.5585], ["C", 0.8333, 0.3333, 0.5585], ["C", 0.0, 0.6667, 0.5585], ["C", 0.0, 0.1667, 0.5585], ["Si", 0.1667, 0.5, 0.5149], ["Si", 0.3333, 0.8333, 0.5149], ["Si", 0.1667, 1.0, 0.5149], ["Si", 0.3333, 0.3333, 0.5149], ["Si", 0.5, 0.6667, 0.5149], ["Si", 0.5, 0.1667, 0.5149], ["Si", 0.6667, 0.5, 0.5149], ["Si", 0.8333, 0.8333, 0.5149], ["Si", 0.6667, 1.0, 0.5149], ["Si", 0.8333, 0.3333, 0.5149], ["Si", 0.0, 0.6667, 0.5149], ["Si", 0.0, 0.1667, 0.5149], ["C", 0.1667, 0.6667, 0.5004], ["C", 0.3333, 0.0, 0.5004], ["C", 0.1667, 0.1667, 0.5004], ["C", 0.3333, 0.5, 0.5004], ["C", 0.5, 0.8333, 0.5004], ["C", 0.5, 0.3333, 0.5004], ["C", 0.6667, 0.6667, 0.5004], ["C", 0.8333, 0.0, 0.5004], ["C", 0.6667, 0.1667, 0.5004], ["C", 0.8333, 0.5, 0.5004], ["C", 0.0, 0.8333, 0.5004], ["C", 0.0, 0.3333, 0.5004], ["Si", 0.1667, 0.6667, 0.4569], ["Si", 0.3333, 0.0, 0.4569], ["Si", 0.1667, 0.1667, 0.4569], ["Si", 0.3333, 0.5, 0.4569], ["Si", 0.5, 0.8333, 0.4569], ["Si", 0.5, 0.3333, 0.4569], ["Si", 0.6667, 0.6667, 0.4569], ["Si", 0.8333, 0.0, 0.4569], ["Si", 0.6667, 0.1667, 0.4569], ["Si", 0.8333, 0.5, 0.4569], ["Si", 0.0, 0.8333, 0.4569], ["Si", 0.0, 0.3333, 0.4569], ["C", 1.0, 0.5, 0.4426], ["C", 0.1667, 0.8333, 0.4426], ["C", 0.0, 0.0, 0.4426], ["C", 0.1667, 0.3333, 0.4426], ["C", 0.3333, 0.6667, 0.4426], ["C", 0.3333, 0.1667, 0.4426], ["C", 0.5, 0.5, 0.4426], ["C", 0.6667, 0.8333, 0.4426], ["C", 0.5, 1.0, 0.4426], ["C", 0.6667, 0.3333, 0.4426], ["C", 0.8333, 0.6667, 0.4426], ["C", 0.8333, 0.1667, 0.4426], ["Si", 1.0, 0.5, 0.399], ["Si", 0.1667, 0.8333, 0.399], ["Si", 0.0, 0.0, 0.399], ["Si", 0.1667, 0.3333, 0.399], ["Si", 0.3333, 0.6667, 0.399], ["Si", 0.3333, 0.1667, 0.399], ["Si", 0.5, 0.5, 0.399], ["Si", 0.6667, 0.8333, 0.399], ["Si", 0.5, 1.0, 0.399], ["Si", 0.6667, 0.3333, 0.399], ["Si", 0.8333, 0.6667, 0.399], ["Si", 0.8333, 0.1667, 0.399], ["C", 0.1667, 0.6667, 0.3844], ["C", 0.3333, 0.0, 0.3844], ["C", 0.1667, 0.1667, 0.3844], ["C", 0.3333, 0.5, 0.3844], ["C", 0.5, 0.8333, 0.3844], ["C", 0.5, 0.3333, 0.3844], ["C", 0.6667, 0.6667, 0.3844], ["C", 0.8333, 0.0, 0.3844], ["C", 0.6667, 0.1667, 0.3844], ["C", 0.8333, 0.5, 0.3844], ["C", 0.0, 0.8333, 0.3844], ["C", 0.0, 0.3333, 0.3844], ["H", 0.1667, 0.6667, 0.3598], ["H", 0.3333, 0.0, 0.3598], ["H", 0.1667, 0.1667, 0.3598], ["H", 0.3333, 0.5, 0.3598], ["H", 0.5, 0.8333, 0.3598], ["H", 0.5, 0.3333, 0.3598], ["H", 0.6667, 0.6667, 0.3598], ["H", 0.8333, 0.0, 0.3598], ["H", 0.6667, 0.1667, 0.3598], ["H", 0.8333, 0.5, 0.3598], ["H", 0.0, 0.8333, 0.3598], ["H", 0.0, 0.3333, 0.3598], ["Si", 1.0, 0.4991, 0.9998], ["Si", 0.1698, 0.8338, 0.0007], ["Si", 0.0005, 1.0, 0.0009], ["Si", 0.1678, 0.3335, 0.0005], ["Si", 0.3341, 0.6693, 0.9999], ["Si", 0.3323, 0.1661, 0.0002], ["Si", 0.5013, 0.5, 0.9999], ["Si", 0.6685, 0.836, 0.9977], ["Si", 0.5017, 0.0015, 0.9993], ["Si", 0.6682, 0.3367, 0.0003], ["Si", 0.8338, 0.6677, 0.0001], ["Si", 0.8336, 0.1674, 0.0006], ["C", 0.1664, 0.6658, 0.0147], ["C", 0.3351, 0.0015, 0.0147], ["C", 0.1667, 0.1673, 0.015], ["C", 0.3345, 0.501, 0.0137], ["C", 0.5023, 0.8344, 0.0138], ["C", 0.5, 0.3334, 0.0143], ["C", 0.6664, 0.6684, 0.0137], ["C", 0.8333, 0.0003, 0.0141], ["C", 0.668, 0.1691, 0.0141], ["C", 0.8348, 0.5016, 0.0146], ["C", 0.0014, 0.8337, 0.0143], ["C", 0.0011, 0.3331, 0.0146], ["Si", 0.1666, 0.6666, 0.058], ["Si", 0.3338, 0.0003, 0.0579], ["Si", 0.1666, 0.1668, 0.0582], ["Si", 0.3337, 0.5003, 0.0577], ["Si", 0.5007, 0.8335, 0.0574], ["Si", 0.5001, 0.3333, 0.0579], ["Si", 0.6663, 0.6673, 0.0575], ["Si", 0.8329, 0.9998, 0.0578], ["Si", 0.6667, 0.167, 0.0578], ["Si", 0.8338, 0.5004, 0.058], ["Si", 0.0003, 0.8333, 0.0579], ["Si", 0.0002, 0.3333, 0.0581], ["C", 0.1667, 0.5, 0.0723], ["C", 0.3333, 0.8333, 0.0723], ["C", 0.1667, 1.0, 0.0723], ["C", 0.3333, 0.3333, 0.0723], ["C", 0.5, 0.6667, 0.0723], ["C", 0.5, 0.1667, 0.0723], ["C", 0.6667, 0.5, 0.0723], ["C", 0.8333, 0.8333, 0.0723], ["C", 0.6667, 1.0, 0.0723], ["C", 0.8333, 0.3333, 0.0723], ["C", 0.0, 0.6667, 0.0723], ["C", 0.0, 0.1667, 0.0723], ["Si", 0.1667, 0.5, 0.1159], ["Si", 0.3333, 0.8333, 0.1159], ["Si", 0.1667, 1.0, 0.1159], ["Si", 0.3333, 0.3333, 0.1159], ["Si", 0.5, 0.6667, 0.1159], ["Si", 0.5, 0.1667, 0.1159], ["Si", 0.6667, 0.5, 0.1159], ["Si", 0.8333, 0.8333, 0.1159], ["Si", 0.6667, 1.0, 0.1159], ["Si", 0.8333, 0.3333, 0.1159], ["Si", 0.0, 0.6667, 0.1159], ["Si", 0.0, 0.1667, 0.1159], ["C", 0.1667, 0.6667, 0.1304], ["C", 0.3333, 0.0, 0.1304], ["C", 0.1667, 0.1667, 0.1304], ["C", 0.3333, 0.5, 0.1304], ["C", 0.5, 0.8333, 0.1304], ["C", 0.5, 0.3333, 0.1304], ["C", 0.6667, 0.6667, 0.1304], ["C", 0.8333, 0.0, 0.1304], ["C", 0.6667, 0.1667, 0.1304], ["C", 0.8333, 0.5, 0.1304], ["C", 0.0, 0.8333, 0.1304], ["C", 0.0, 0.3333, 0.1304], ["Si", 0.1667, 0.6667, 0.1739], ["Si", 0.3333, 0.0, 0.1739], ["Si", 0.1667, 0.1667, 0.1739], ["Si", 0.3333, 0.5, 0.1739], ["Si", 0.5, 0.8333, 0.1739], ["Si", 0.5, 0.3333, 0.1739], ["Si", 0.6667, 0.6667, 0.1739], ["Si", 0.8333, 0.0, 0.1739], ["Si", 0.6667, 0.1667, 0.1739], ["Si", 0.8333, 0.5, 0.1739], ["Si", 0.0, 0.8333, 0.1739], ["Si", 0.0, 0.3333, 0.1739], ["C", 1.0, 0.5, 0.1882], ["C", 0.1667, 0.8333, 0.1882], ["C", 0.0, 0.0, 0.1882], ["C", 0.1667, 0.3333, 0.1882], ["C", 0.3333, 0.6667, 0.1882], ["C", 0.3333, 0.1667, 0.1882], ["C", 0.5, 0.5, 0.1882], ["C", 0.6667, 0.8333, 0.1882], ["C", 0.5, 1.0, 0.1882], ["C", 0.6667, 0.3333, 0.1882], ["C", 0.8333, 0.6667, 0.1882], ["C", 0.8333, 0.1667, 0.1882], ["Si", 1.0, 0.5, 0.2318], ["Si", 0.1667, 0.8333, 0.2318], ["Si", 0.0, 0.0, 0.2318], ["Si", 0.1667, 0.3333, 0.2318], ["Si", 0.3333, 0.6667, 0.2318], ["Si", 0.3333, 0.1667, 0.2318], ["Si", 0.5, 0.5, 0.2318], ["Si", 0.6667, 0.8333, 0.2318], ["Si", 0.5, 1.0, 0.2318], ["Si", 0.6667, 0.3333, 0.2318], ["Si", 0.8333, 0.6667, 0.2318], ["Si", 0.8333, 0.1667, 0.2318], ["C", 0.1667, 0.6667, 0.2463], ["C", 0.3333, 0.0, 0.2463], ["C", 0.1667, 0.1667, 0.2463], ["C", 0.3333, 0.5, 0.2463], ["C", 0.5, 0.8333, 0.2463], ["C", 0.5, 0.3333, 0.2463], ["C", 0.6667, 0.6667, 0.2463], ["C", 0.8333, 0.0, 0.2463], ["C", 0.6667, 0.1667, 0.2463], ["C", 0.8333, 0.5, 0.2463], ["C", 0.0, 0.8333, 0.2463], ["C", 0.0, 0.3333, 0.2463], ["H", 0.1667, 0.6667, 0.271], ["H", 0.3333, 0.0, 0.271], ["H", 0.1667, 0.1667, 0.271], ["H", 0.3333, 0.5, 0.271], ["H", 0.5, 0.8333, 0.271], ["H", 0.5, 0.3333, 0.271], ["H", 0.6667, 0.6667, 0.271], ["H", 0.8333, 0.0, 0.271], ["H", 0.6667, 0.1667, 0.271], ["H", 0.8333, 0.5, 0.271], ["H", 0.0, 0.8333, 0.271], ["H", 0.0, 0.3333, 0.271], ["O", 0.0293, 0.511, 0.6712], ["O", 0.3358, 0.9051, 0.7232], ["O", 0.1619, 0.1528, 0.911], ["Zr", 0.686, 0.8741, 0.9138], ["Zr", 0.6778, 0.4896, 0.6977], ["Zr", 0.1945, 0.6989, 0.7036], ["O", 0.8748, 0.0538, 0.8977], ["O", 0.6209, 0.8341, 0.8559], ["O", 0.4852, 0.8142, 0.9068], ["O", 0.8482, 0.7009, 0.777], ["O", 0.309, 0.1424, 0.851], ["O", 0.6211, 0.8656, 0.7296], ["O", 0.8218, 0.6634, 0.9627], ["O", 0.3228, 0.4872, 0.9079], ["O", 0.3877, 0.48, 0.7249], ["O", 0.123, 0.2314, 0.8512], ["Zr", 0.2944, 0.2913, 0.7011], ["Zr", 0.109, 0.0285, 0.8673], ["O", 0.5153, 0.3467, 0.9089], ["O", 0.3238, 0.6707, 0.9623], ["O", 0.6676, 0.6515, 0.7227], ["Zr", 0.9452, 0.5793, 0.7597], ["O", 0.6776, 0.3505, 0.9622], ["Zr", 0.7638, 0.8189, 0.7547], ["O", 0.0155, 0.8489, 0.9006], ["Sc", 0.7943, 0.389, 0.8355], ["Zr", 0.5112, 0.6867, 0.7014], ["O", 0.5968, 0.3009, 0.8476], ["Zr", 0.4371, 0.099, 0.6989], ["O", 0.4636, 0.3012, 0.7877], ["Zr", 0.9526, 0.7625, 0.8185], ["O", 0.3432, 0.1818, 0.6656], ["O", 0.6492, 0.6758, 0.9037], ["O", 0.171, 0.3339, 0.9618], ["Zr", 0.4988, 0.9258, 0.7529], ["Zr", 0.2828, 0.7914, 0.8269], ["O", 0.0074, 0.0018, 0.6676], ["O", 0.4225, 0.8175, 0.7938], ["Zr", 0.8049, 0.3149, 0.9321], ["O", 0.4929, 0.3065, 0.7181], ["O", 0.0339, 0.7281, 0.7241], ["Sc", 0.154, 0.974, 0.9355], ["O", 0.8478, 0.1838, 0.6694], ["O", 0.5879, 0.0959, 0.7869], ["Zr", 0.3468, 0.321, 0.8219], ["Sc", 0.995, 0.1565, 0.9362], ["O", 0.8361, 0.5062, 0.9108], ["O", 0.8074, 0.4101, 0.7893], ["Zr", 0.6817, 0.5397, 0.9305], ["O", 0.0056, 0.0049, 0.9629], ["O", 0.8315, 0.6576, 0.6698], ["O", 0.3173, 0.1667, 0.9626], ["O", 0.4959, 0.0052, 0.6671], ["Zr", 0.4909, 0.1442, 0.8767], ["O", 0.3448, 0.6846, 0.7332], ["O", 0.769, 0.4453, 0.7334], ["O", 0.3258, 0.006, 0.9083], ["O", 0.6445, 0.8106, 0.6681], ["O", 0.2894, 0.6459, 0.851], ["O", 0.2487, 0.3983, 0.7928], ["O", 0.094, 0.7016, 0.7954], ["O", 0.9406, 0.9482, 0.7347], ["Zr", 0.452, 0.6386, 0.8719], ["Zr", 0.6374, 0.9781, 0.8231], ["O", 0.5877, 0.1292, 0.7308], ["O", 0.1817, 0.841, 0.9632], ["O", 0.658, 0.3304, 0.6682], ["Sc", 0.1735, 0.517, 0.9338], ["O", 0.6809, 0.848, 0.9598], ["O", 0.1703, 0.838, 0.67], ["O", 0.499, 0.4968, 0.6703], ["Sc", 0.3569, 0.8564, 0.9334], ["Zr", 0.0494, 0.9127, 0.7028], ["O", 0.232, 0.0838, 0.7164], ["O", 0.9667, 0.9422, 0.8332], ["O", 0.7128, 0.9091, 0.7887], ["O", 0.5018, 0.9984, 0.9623], ["O", 0.1309, 0.8296, 0.85], ["Zr", 0.2333, 0.4676, 0.7525], ["O", 0.1708, 0.6759, 0.9099], ["O", 0.4617, 0.4949, 0.8449], ["O", 0.9975, 0.33, 0.9136], ["Zr", 0.0096, 0.6597, 0.885], ["O", 0.5014, 0.4876, 0.9615], ["O", 0.169, 0.3326, 0.6683], ["Zr", 0.612, 0.2786, 0.7652], ["O", 0.9767, 0.4491, 0.8615], ["O", 0.3358, 0.672, 0.6708], ["Sc", 0.0004, 0.3271, 0.6945], ["O", 0.068, 0.5045, 0.7347], ["O", 0.4549, 0.9742, 0.8467], ["Zr", 0.9638, 0.2541, 0.8675], ["O", 0.837, 0.172, 0.9622], ["O", 0.6756, 0.1801, 0.9008], ["O", 0.121, 0.286, 0.7265], ["O", 0.8525, 0.6055, 0.8475], ["Zr", 0.3447, 0.3286, 0.9296], ["O", 0.9965, 0.4831, 0.9623], ["O", 0.7957, 0.1772, 0.8382]]}, "structure_after_r2scan": {"lattice_angstrom": [[9.228, 5.328, 0.0], [-9.228, 5.328, 0.0], [0.0, 0.0, 43.444]], "sites_fractional": [["Si", 0.005, 0.5019, 0.6323], ["Si", 0.1679, 0.8353, 0.6313], ["Si", 1.0, 0.0001, 0.6301], ["Si", 0.1674, 0.3329, 0.6299], ["Si", 0.3348, 0.6689, 0.6314], ["Si", 0.3352, 0.1686, 0.6282], ["Si", 0.5012, 0.4994, 0.6309], ["Si", 0.6642, 0.83, 0.6311], ["Si", 0.5008, 0.0006, 0.6299], ["Si", 0.6671, 0.3314, 0.6302], ["Si", 0.8339, 0.6654, 0.6319], ["Si", 0.8339, 0.167, 0.6317], ["C", 0.1685, 0.6686, 0.6173], ["C", 0.333, 1.0, 0.6158], ["C", 0.1667, 0.1671, 0.6156], ["C", 0.3349, 0.5015, 0.6171], ["C", 0.4997, 0.8331, 0.6162], ["C", 0.5022, 0.3352, 0.6155], ["C", 0.6678, 0.6652, 0.6166], ["C", 0.832, 0.999, 0.6172], ["C", 0.6682, 0.1664, 0.6162], ["C", 0.8367, 0.4998, 0.6174], ["C", 0.0001, 0.8324, 0.6169], ["C", 0.0015, 0.3346, 0.6167], ["Si", 0.1669, 0.667, 0.5733], ["Si", 0.3328, 0.9995, 0.5726], ["Si", 0.1663, 0.1667, 0.5725], ["Si", 0.3338, 0.5006, 0.5731], ["Si", 0.4997, 0.8331, 0.5729], ["Si", 0.5008, 0.3342, 0.5725], ["Si", 0.667, 0.6661, 0.5731], ["Si", 0.8326, 0.9997, 0.5733], ["Si", 0.6672, 0.1666, 0.5729], ["Si", 0.8343, 0.5, 0.5734], ["Si", 0.9998, 0.8327, 0.5732], ["Si", 0.9999, 0.3337, 0.5731], ["C", 0.1667, 0.5, 0.5585], ["C", 0.3333, 0.8333, 0.5585], ["C", 0.1667, 1.0, 0.5585], ["C", 0.3333, 0.3333, 0.5585], ["C", 0.5, 0.6667, 0.5585], ["C", 0.5, 0.1667, 0.5585], ["C", 0.6667, 0.5, 0.5585], ["C", 0.8333, 0.8333, 0.5585], ["C", 0.6667, 1.0, 0.5585], ["C", 0.8333, 0.3333, 0.5585], ["C", 0.0, 0.6667, 0.5585], ["C", 0.0, 0.1667, 0.5585], ["Si", 0.1667, 0.5, 0.5149], ["Si", 0.3333, 0.8333, 0.5149], ["Si", 0.1667, 1.0, 0.5149], ["Si", 0.3333, 0.3333, 0.5149], ["Si", 0.5, 0.6667, 0.5149], ["Si", 0.5, 0.1667, 0.5149], ["Si", 0.6667, 0.5, 0.5149], ["Si", 0.8333, 0.8333, 0.5149], ["Si", 0.6667, 1.0, 0.5149], ["Si", 0.8333, 0.3333, 0.5149], ["Si", 0.0, 0.6667, 0.5149], ["Si", 0.0, 0.1667, 0.5149], ["C", 0.1667, 0.6667, 0.5004], ["C", 0.3333, 0.0, 0.5004], ["C", 0.1667, 0.1667, 0.5004], ["C", 0.3333, 0.5, 0.5004], ["C", 0.5, 0.8333, 0.5004], ["C", 0.5, 0.3333, 0.5004], ["C", 0.6667, 0.6667, 0.5004], ["C", 0.8333, 0.0, 0.5004], ["C", 0.6667, 0.1667, 0.5004], ["C", 0.8333, 0.5, 0.5004], ["C", 0.0, 0.8333, 0.5004], ["C", 0.0, 0.3333, 0.5004], ["Si", 0.1667, 0.6667, 0.4569], ["Si", 0.3333, 0.0, 0.4569], ["Si", 0.1667, 0.1667, 0.4569], ["Si", 0.3333, 0.5, 0.4569], ["Si", 0.5, 0.8333, 0.4569], ["Si", 0.5, 0.3333, 0.4569], ["Si", 0.6667, 0.6667, 0.4569], ["Si", 0.8333, 0.0, 0.4569], ["Si", 0.6667, 0.1667, 0.4569], ["Si", 0.8333, 0.5, 0.4569], ["Si", 0.0, 0.8333, 0.4569], ["Si", 0.0, 0.3333, 0.4569], ["C", 1.0, 0.5, 0.4426], ["C", 0.1667, 0.8333, 0.4426], ["C", 0.0, 0.0, 0.4426], ["C", 0.1667, 0.3333, 0.4426], ["C", 0.3333, 0.6667, 0.4426], ["C", 0.3333, 0.1667, 0.4426], ["C", 0.5, 0.5, 0.4426], ["C", 0.6667, 0.8333, 0.4426], ["C", 0.5, 1.0, 0.4426], ["C", 0.6667, 0.3333, 0.4426], ["C", 0.8333, 0.6667, 0.4426], ["C", 0.8333, 0.1667, 0.4426], ["Si", 1.0, 0.5, 0.399], ["Si", 0.1667, 0.8333, 0.399], ["Si", 0.0, 0.0, 0.399], ["Si", 0.1667, 0.3333, 0.399], ["Si", 0.3333, 0.6667, 0.399], ["Si", 0.3333, 0.1667, 0.399], ["Si", 0.5, 0.5, 0.399], ["Si", 0.6667, 0.8333, 0.399], ["Si", 0.5, 1.0, 0.399], ["Si", 0.6667, 0.3333, 0.399], ["Si", 0.8333, 0.6667, 0.399], ["Si", 0.8333, 0.1667, 0.399], ["C", 0.1667, 0.6667, 0.3844], ["C", 0.3333, 0.0, 0.3844], ["C", 0.1667, 0.1667, 0.3844], ["C", 0.3333, 0.5, 0.3844], ["C", 0.5, 0.8333, 0.3844], ["C", 0.5, 0.3333, 0.3844], ["C", 0.6667, 0.6667, 0.3844], ["C", 0.8333, 0.0, 0.3844], ["C", 0.6667, 0.1667, 0.3844], ["C", 0.8333, 0.5, 0.3844], ["C", 0.0, 0.8333, 0.3844], ["C", 0.0, 0.3333, 0.3844], ["H", 0.1667, 0.6667, 0.3598], ["H", 0.3333, 0.0, 0.3598], ["H", 0.1667, 0.1667, 0.3598], ["H", 0.3333, 0.5, 0.3598], ["H", 0.5, 0.8333, 0.3598], ["H", 0.5, 0.3333, 0.3598], ["H", 0.6667, 0.6667, 0.3598], ["H", 0.8333, 0.0, 0.3598], ["H", 0.6667, 0.1667, 0.3598], ["H", 0.8333, 0.5, 0.3598], ["H", 0.0, 0.8333, 0.3598], ["H", 0.0, 0.3333, 0.3598], ["Si", 0.9975, 0.4971, 0.9998], ["Si", 0.1675, 0.8318, 0.0008], ["Si", 0.9984, 0.9983, 0.0011], ["Si", 0.1655, 0.3316, 0.0006], ["Si", 0.3315, 0.6672, 0.9998], ["Si", 0.33, 0.1641, 0.0002], ["Si", 0.4989, 0.4981, 0.9999], ["Si", 0.6661, 0.834, 0.9982], ["Si", 0.499, 0.9993, 0.9991], ["Si", 0.6659, 0.3349, 0.0005], ["Si", 0.8314, 0.6659, 1.0], ["Si", 0.8312, 0.1655, 0.0008], ["C", 0.1643, 0.6642, 0.0146], ["C", 0.3332, 0.9999, 0.0146], ["C", 0.1649, 0.1658, 0.015], ["C", 0.3327, 0.4996, 0.0136], ["C", 0.4999, 0.8326, 0.0137], ["C", 0.498, 0.3317, 0.0142], ["C", 0.6645, 0.6666, 0.0137], ["C", 0.8314, 0.9987, 0.0142], ["C", 0.6655, 0.1671, 0.014], ["C", 0.8329, 0.5002, 0.0145], ["C", 0.9992, 0.8319, 0.0142], ["C", 0.9992, 0.3315, 0.0146], ["Si", 0.166, 0.6661, 0.0579], ["Si", 0.3335, 0.0001, 0.0578], ["Si", 0.1662, 0.1665, 0.0582], ["Si", 0.3334, 0.5001, 0.0577], ["Si", 0.5001, 0.833, 0.0574], ["Si", 0.4996, 0.3328, 0.0579], ["Si", 0.6659, 0.6668, 0.0575], ["Si", 0.8326, 0.9996, 0.0578], ["Si", 0.6662, 0.1666, 0.0577], ["Si", 0.8335, 0.5002, 0.0579], ["Si", 0.9998, 0.8328, 0.0579], ["Si", 0.9999, 0.3329, 0.058], ["C", 0.1667, 0.5, 0.0723], ["C", 0.3333, 0.8333, 0.0723], ["C", 0.1667, 1.0, 0.0723], ["C", 0.3333, 0.3333, 0.0723], ["C", 0.5, 0.6667, 0.0723], ["C", 0.5, 0.1667, 0.0723], ["C", 0.6667, 0.5, 0.0723], ["C", 0.8333, 0.8333, 0.0723], ["C", 0.6667, 1.0, 0.0723], ["C", 0.8333, 0.3333, 0.0723], ["C", 0.0, 0.6667, 0.0723], ["C", 0.0, 0.1667, 0.0723], ["Si", 0.1667, 0.5, 0.1159], ["Si", 0.3333, 0.8333, 0.1159], ["Si", 0.1667, 1.0, 0.1159], ["Si", 0.3333, 0.3333, 0.1159], ["Si", 0.5, 0.6667, 0.1159], ["Si", 0.5, 0.1667, 0.1159], ["Si", 0.6667, 0.5, 0.1159], ["Si", 0.8333, 0.8333, 0.1159], ["Si", 0.6667, 1.0, 0.1159], ["Si", 0.8333, 0.3333, 0.1159], ["Si", 0.0, 0.6667, 0.1159], ["Si", 0.0, 0.1667, 0.1159], ["C", 0.1667, 0.6667, 0.1304], ["C", 0.3333, 0.0, 0.1304], ["C", 0.1667, 0.1667, 0.1304], ["C", 0.3333, 0.5, 0.1304], ["C", 0.5, 0.8333, 0.1304], ["C", 0.5, 0.3333, 0.1304], ["C", 0.6667, 0.6667, 0.1304], ["C", 0.8333, 0.0, 0.1304], ["C", 0.6667, 0.1667, 0.1304], ["C", 0.8333, 0.5, 0.1304], ["C", 0.0, 0.8333, 0.1304], ["C", 0.0, 0.3333, 0.1304], ["Si", 0.1667, 0.6667, 0.1739], ["Si", 0.3333, 0.0, 0.1739], ["Si", 0.1667, 0.1667, 0.1739], ["Si", 0.3333, 0.5, 0.1739], ["Si", 0.5, 0.8333, 0.1739], ["Si", 0.5, 0.3333, 0.1739], ["Si", 0.6667, 0.6667, 0.1739], ["Si", 0.8333, 0.0, 0.1739], ["Si", 0.6667, 0.1667, 0.1739], ["Si", 0.8333, 0.5, 0.1739], ["Si", 0.0, 0.8333, 0.1739], ["Si", 0.0, 0.3333, 0.1739], ["C", 1.0, 0.5, 0.1882], ["C", 0.1667, 0.8333, 0.1882], ["C", 0.0, 0.0, 0.1882], ["C", 0.1667, 0.3333, 0.1882], ["C", 0.3333, 0.6667, 0.1882], ["C", 0.3333, 0.1667, 0.1882], ["C", 0.5, 0.5, 0.1882], ["C", 0.6667, 0.8333, 0.1882], ["C", 0.5, 1.0, 0.1882], ["C", 0.6667, 0.3333, 0.1882], ["C", 0.8333, 0.6667, 0.1882], ["C", 0.8333, 0.1667, 0.1882], ["Si", 1.0, 0.5, 0.2318], ["Si", 0.1667, 0.8333, 0.2318], ["Si", 0.0, 0.0, 0.2318], ["Si", 0.1667, 0.3333, 0.2318], ["Si", 0.3333, 0.6667, 0.2318], ["Si", 0.3333, 0.1667, 0.2318], ["Si", 0.5, 0.5, 0.2318], ["Si", 0.6667, 0.8333, 0.2318], ["Si", 0.5, 1.0, 0.2318], ["Si", 0.6667, 0.3333, 0.2318], ["Si", 0.8333, 0.6667, 0.2318], ["Si", 0.8333, 0.1667, 0.2318], ["C", 0.1667, 0.6667, 0.2463], ["C", 0.3333, 0.0, 0.2463], ["C", 0.1667, 0.1667, 0.2463], ["C", 0.3333, 0.5, 0.2463], ["C", 0.5, 0.8333, 0.2463], ["C", 0.5, 0.3333, 0.2463], ["C", 0.6667, 0.6667, 0.2463], ["C", 0.8333, 0.0, 0.2463], ["C", 0.6667, 0.1667, 0.2463], ["C", 0.8333, 0.5, 0.2463], ["C", 0.0, 0.8333, 0.2463], ["C", 0.0, 0.3333, 0.2463], ["H", 0.1667, 0.6667, 0.271], ["H", 0.3333, 0.0, 0.271], ["H", 0.1667, 0.1667, 0.271], ["H", 0.3333, 0.5, 0.271], ["H", 0.5, 0.8333, 0.271], ["H", 0.5, 0.3333, 0.271], ["H", 0.6667, 0.6667, 0.271], ["H", 0.8333, 0.0, 0.271], ["H", 0.6667, 0.1667, 0.271], ["H", 0.8333, 0.5, 0.271], ["H", 0.0, 0.8333, 0.271], ["H", 0.0, 0.3333, 0.271], ["O", 0.0282, 0.5078, 0.6709], ["O", 0.3329, 0.8976, 0.7232], ["O", 0.1567, 0.1478, 0.9113], ["Zr", 0.6809, 0.8684, 0.9146], ["Zr", 0.6738, 0.4849, 0.6972], ["Zr", 0.1898, 0.6923, 0.7035], ["O", 0.8691, 0.0471, 0.898], ["O", 0.6117, 0.8252, 0.8544], ["O", 0.4808, 0.8096, 0.9065], ["O", 0.8402, 0.6956, 0.7768], ["O", 0.2992, 0.1333, 0.851], ["O", 0.6149, 0.8585, 0.7282], ["O", 0.8185, 0.6609, 0.9626], ["O", 0.3175, 0.4827, 0.908], ["O", 0.3821, 0.4718, 0.7246], ["O", 0.1121, 0.2222, 0.8513], ["Zr", 0.2877, 0.2826, 0.7011], ["Zr", 0.0987, 0.0207, 0.8674], ["O", 0.5095, 0.3419, 0.9093], ["O", 0.3193, 0.6666, 0.9622], ["O", 0.6623, 0.6461, 0.7223], ["Zr", 0.9389, 0.5731, 0.7597], ["O", 0.6736, 0.3471, 0.9623], ["Zr", 0.755, 0.812, 0.7541], ["O", 0.0087, 0.8433, 0.9011], ["Sc", 0.7845, 0.3815, 0.8356], ["Zr", 0.5051, 0.6803, 0.7003], ["O", 0.5863, 0.2943, 0.8476], ["Zr", 0.4297, 0.0897, 0.699], ["O", 0.4558, 0.2928, 0.7876], ["Zr", 0.9416, 0.753, 0.8187], ["O", 0.3412, 0.1776, 0.6657], ["O", 0.6446, 0.6713, 0.9039], ["O", 0.1669, 0.3304, 0.9617], ["Zr", 0.4988, 0.9214, 0.7533], ["Zr", 0.2729, 0.7852, 0.8272], ["O", 0.0071, 0.0014, 0.6675], ["O", 0.4097, 0.8146, 0.7936], ["Zr", 0.7993, 0.3097, 0.9325], ["O", 0.487, 0.2992, 0.7176], ["O", 0.0301, 0.7226, 0.724], ["Sc", 0.1486, 0.9695, 0.9358], ["O", 0.8456, 0.1811, 0.6691], ["O", 0.5805, 0.0922, 0.787], ["Zr", 0.3414, 0.3134, 0.822], ["Sc", 0.9901, 0.152, 0.9364], ["O", 0.83, 0.5007, 0.9111], ["O", 0.7994, 0.4043, 0.7893], ["Zr", 0.6767, 0.5355, 0.931], ["O", 0.0018, 0.0019, 0.9631], ["O", 0.8297, 0.6567, 0.6699], ["O", 0.3138, 0.1629, 0.9625], ["O", 0.4939, 0.0034, 0.667], ["Zr", 0.4825, 0.1381, 0.877], ["O", 0.3381, 0.6747, 0.7325], ["O", 0.763, 0.4412, 0.7332], ["O", 0.3188, 0.9992, 0.9084], ["O", 0.6414, 0.807, 0.6679], ["O", 0.2837, 0.6399, 0.8507], ["O", 0.2454, 0.391, 0.7926], ["O", 0.0827, 0.6931, 0.7959], ["O", 0.9311, 0.9415, 0.734], ["Zr", 0.446, 0.6327, 0.8718], ["Zr", 0.626, 0.9719, 0.823], ["O", 0.5832, 0.1233, 0.7307], ["O", 0.1776, 0.8371, 0.9631], ["O", 0.6593, 0.3313, 0.6677], ["Sc", 0.1679, 0.5118, 0.9339], ["O", 0.6773, 0.8447, 0.9602], ["O", 0.168, 0.8352, 0.67], ["O", 0.498, 0.495, 0.6698], ["Sc", 0.3516, 0.8504, 0.9336], ["Zr", 0.0392, 0.9035, 0.7023], ["O", 0.2237, 0.074, 0.7161], ["O", 0.9567, 0.9333, 0.8334], ["O", 0.6917, 0.9026, 0.7863], ["O", 0.4971, 0.9945, 0.9621], ["O", 0.1205, 0.8215, 0.8503], ["Zr", 0.2278, 0.4594, 0.7524], ["O", 0.1642, 0.6697, 0.9097], ["O", 0.4547, 0.4881, 0.8451], ["O", 0.9913, 0.3241, 0.9136], ["Zr", 0.0017, 0.6532, 0.8852], ["O", 0.4974, 0.4846, 0.9615], ["O", 0.1673, 0.3303, 0.6682], ["Zr", 0.6049, 0.2729, 0.7649], ["O", 0.968, 0.442, 0.8615], ["O", 0.3332, 0.67, 0.6702], ["Sc", 0.997, 0.3226, 0.6942], ["O", 0.0613, 0.4973, 0.7346], ["O", 0.4474, 0.9687, 0.8471], ["Zr", 0.954, 0.2467, 0.8675], ["O", 0.8333, 0.1684, 0.9623], ["O", 0.6707, 0.177, 0.9006], ["O", 0.115, 0.2788, 0.7262], ["O", 0.8431, 0.5966, 0.8478], ["Zr", 0.3391, 0.3242, 0.93], ["O", 0.9922, 0.4792, 0.9623], ["O", 0.7865, 0.1695, 0.838]]}, "definitions": "The barrier for holes is the channel's valence edge less the insulator's, and that for electrons is the insulator's conduction edge less the channel's. By our own rule, the glass's valence edge passes over one filled level for every 20 anions, which in oxides usually puts it 0.2 to 0.7 eV under the highest, and with nitrogen can put it further. Its conduction edge passes over up to as many empty levels that are spread over fewer than ten atoms.", "run_times": ["r²SCAN and HSE06 on the channel's crystal (8 atoms): 8 s on 16 vCPUs (Intel Xeon).", "melt, quench and vibrations of the glass with PET-MAD, 6 runs (87 atoms): 1,671 to 1,768 s each on 4 vCPUs (AMD EPYC).", "r²SCAN relaxation of the glass in the DFT code, 6 runs (87 atoms): 64 to 250 s each on 16 vCPUs (AMD EPYC, Intel Xeon).", "levels of the glass in the DFT code, once with HSE06 and twice with dielectric-dependent PBE0, 6 runs (87 atoms): 143 to 413 s each on 16 vCPUs (AMD EPYC).", "melt and quench of the insulator on the channel with PET-MAD, 10 runs (267 atoms): 776 to 1,141 s each on 16 vCPUs (AMD EPYC, Intel Xeon).", "r²SCAN relaxation of the stack in the DFT code, 10 runs (363 atoms): 185 to 467 s each on 16 vCPUs (AMD EPYC, Intel Xeon)."]}